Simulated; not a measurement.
{"formula": "GaCrS3", "space_group": "Pnma", "property": "Bader charges", "method": {"name": "r²SCAN, with Bader's analysis of the density", "program": "our DFT code", "known_error": "In our tests on over 100 crystals, our DFT code's and VASP's mean charges of an element differed by 0.01 e in the median, and by about 0.3 e at most, in perchlorates, where our DFT code's match a calculation with all the electrons."}, "notes": ["Sites are numbered by element in the order of the structure's list, and are given only where an element's atoms differ by 0.05 e or more.", "A Bader charge is not an oxidation state: in a salt it's usually smaller, and in an alloy it also counts how the atoms share the space.", "Our own script averages the atoms' charges, and gives any maximum of the density on a bond between two like atoms of a non-metal or metalloid to those atoms.", "The remaining notes are on the crystal's structure and ground state.", "r²SCAN can choose the wrong magnetic order, or give one to a crystal that really has none."], "caution": "The crystal's structure or ground state is in some doubt; see the notes after the results.", "values": {"mean_charges_e": {"Ga": 1.31, "Cr": 1.42, "S": -0.91}, "charges_of_unlike_sites_e": {"S1": -0.88, "S2": -0.88, "S3": -0.97}, "mean_basin_volumes_Å3": {"Ga": 12.4, "Cr": 9.8, "S": 26.8}}, "structure": {"cell": {"a": 9.783, "b": 3.586, "c": 11.881}, "sites": [["Ga", "4c", 0.2345, 0.25, 0.2042], ["Cr", "4c", 0.404, 0.25, 0.8903], ["S", "4c", 0.2615, 0.25, 0.3932], ["S", "4c", 0.4065, 0.25, 0.683], ["S", "4c", 0.4266, 0.25, 0.0953]], "relaxed_in": "r²SCAN", "starting_structure": "a calculated one from the Open Quantum Materials Database"}, "ground_state": {"method": "r²SCAN", "program": "our DFT code", "energy_above_hull_meV_per_atom": 0, "magnetic_order": "antiferromagnetic"}, "notes_on_the_results": {"notes": ["The remaining notes are on the crystal's structure and ground state.", "Without a U, the gap in r²SCAN of a compound with moments on an open d shell can be several times too narrow."]}, "run_times": {"this_property": ["Our DFT code, r²SCAN single point with Bader charges (20 atoms, 96 k-points, spin-polarised): 39 s on 16 vCPUs (AMD EPYC)."]}}